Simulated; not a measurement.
{"formula": "CaCuSn", "space_group": "Imm2", "property": "electric field gradients and quadrupole couplings", "method": {"name": "r²SCAN", "program": "dft", "known_error": "In our tests on 74 crystals, 83 quadrupole couplings of various elements lay typically 10% from the measured ones, and within 25% four times in five, though small ones can be far off."}, "notes": ["The gradients are for atoms at rest. Vzz is the tensor's principal value of largest size. A coupling is the size of eQVzz/h, for the isotope's tabulated quadrupole moment Q (Stone, IAEA, INDC(NDS)-0833, 2021). A site's number counts its element's sites in the structure's order.", "Spin–orbit coupling is left out, which can move the gradients at and beside Sn. In our tests it moved some heavy elements' by next to nothing, and Bi's in Bi₂Se₃ by over half."], "values": {"sites": {"Ca1": {"Vzz_1e21_V_per_m2": -0.52, "asymmetry": 0.44, "isotope": "43Ca", "quadrupole_coupling_size_MHz": 0.513, "highest_NQR_line_MHz": 0.108}, "Ca2": {"Vzz_1e21_V_per_m2": 0.81, "asymmetry": 0.68, "isotope": "43Ca", "quadrupole_coupling_size_MHz": 0.798, "highest_NQR_line_MHz": 0.163}, "Ca3": {"Vzz_1e21_V_per_m2": 0.26, "asymmetry": 0.07, "isotope": "43Ca", "quadrupole_coupling_size_MHz": 0.259, "highest_NQR_line_MHz": 0.056}, "Ca4": {"Vzz_1e21_V_per_m2": 0.81, "asymmetry": 0.34, "isotope": "43Ca", "quadrupole_coupling_size_MHz": 0.802, "highest_NQR_line_MHz": 0.17}, "Cu1": {"Vzz_1e21_V_per_m2": 6.63, "asymmetry": 0.08, "Vzz_axis": "at 86° to its shortest bond (to Sn)", "isotope": "63Cu", "quadrupole_coupling_size_MHz": 35.3, "highest_NQR_line_MHz": 17.7}, "Cu2": {"Vzz_1e21_V_per_m2": 2.87, "asymmetry": 0.16, "Vzz_axis": "towards a neighbouring Sn", "isotope": "63Cu", "quadrupole_coupling_size_MHz": 15.3, "highest_NQR_line_MHz": 7.66}, "Cu3": {"Vzz_1e21_V_per_m2": 2.2, "asymmetry": 0.22, "Vzz_axis": "towards a neighbouring Sn", "isotope": "63Cu", "quadrupole_coupling_size_MHz": 11.7, "highest_NQR_line_MHz": 5.91}, "Sn1": {"Vzz_1e21_V_per_m2": 13.8, "asymmetry": 0.26}, "Sn2": {"Vzz_1e21_V_per_m2": 12.1, "asymmetry": 0.1}, "Sn3": {"Vzz_1e21_V_per_m2": 16.9, "asymmetry": 0.13}}}, "structure": {"cell": {"a": 4.574, "b": 22.106, "c": 7.88}, "sites": [["Ca", "2a", 0, 0, 0], ["Ca", "2b", 0, 0.5, 0.0847], ["Ca", "4d", 0, 0.165, 0.083], ["Ca", "4d", 0, 0.3306, 0.0032], ["Cu", "4d", 0, 0.0725, 0.3789], ["Cu", "4d", 0, 0.2301, 0.71], ["Cu", "4d", 0, 0.3958, 0.3775], ["Sn", "4d", 0, 0.0998, 0.7064], ["Sn", "4d", 0, 0.2667, 0.381], ["Sn", "4d", 0, 0.4323, 0.7079]], "relaxed_in": "r²SCAN", "starting_structure": "a calculated one from the Materials Project"}, "ground_state": {"method": "r²SCAN", "program": "dft", "energy_above_hull_meV_per_atom": 4, "magnetic_order": "none"}, "notes_on_the_results": {"notes": ["By Löwdin's projections, Cu1's d orbitals hold 9.77 electrons, and dxy + dx²−y² − (dxz + dyz)/2 − dz² is −0.04, with z along the axis of Vzz; Cu2's d orbitals hold 9.75 electrons, and dxy + dx²−y² − (dxz + dyz)/2 − dz² is −0.01, with z along the axis of Vzz; Cu3's d orbitals hold 9.75 electrons, and dxy + dx²−y² − (dxz + dyz)/2 − dz² is −0.01, with z along the axis of Vzz. These counts move charge from anions to cations, so they compare only between sites with like neighbours, and to about 0.03 electron. A positive imbalance makes Vzz more positive, but uneven p orbitals, which aren't counted, often outweigh it.", "At Ca1, Ca2, Ca3, Ca4, Sn1, Sn2 and Sn3, a coarser mesh of k-points may change the gradient by up to a quarter, or by 0.04 × 10²¹ V/m² where it is small."]}, "run_times": {"this_property": ["r²SCAN single point with electric field gradients, 2 runs (18 atoms): 36 s (240 k-points) and 58 s (480 k-points) on 16 vCPUs (AMD EPYC).", "r²SCAN single point (18 atoms, 240 k-points): 46 s on 16 vCPUs (AMD EPYC).", "Together these used 37 vCPU-minutes."]}}